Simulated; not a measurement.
{"formula": "Na2CaMoF8", "space_group": "Pmmm", "property": "refractive index and optical absorption", "method": {"name": "r²SCAN+U by independent particles, moved to HSE06's gap, without excitons, local fields, phonons or spin–orbit coupling", "program": "dft", "known_error": "We have no test on magnets, and in our tests on 54 other crystals with direct gaps over 1.2 eV, it missed the refractive index measured below the gap by 3% on average."}, "notes": ["In a magnet one shift for all transitions is crude, and those within an ion's own shell, which colour many such crystals, are missing.", "The onsets share the error of HSE06's gap. In our one test on a magnet of a 4d or 5d metal HSE06's gap was about 2 eV wider than the measured one, and in 44 magnetic insulators of 3d metals it missed by 0.7 eV on average.", "Coordinates of k are in the reciprocal axes of the conventional cell.", "The remaining notes are on the crystal's structure and ground state.", "The gap in r²SCAN+U may be too narrow, but a U on Mo or W can also open a gap in a crystal that is really a metal.", "r²SCAN+U can choose the wrong magnetic order, or give one to a crystal that really has none."], "caution": "The crystal's structure or ground state is in some doubt; see the notes after the results.", "values": {"refractive_index_at_long_wavelengths": 1.57, "electronic_permittivity": 2.46, "refractive_index_at_589_nm": 1.59, "refractive_index_at_589_nm_by_polarisation": {"along a": 1.6, "along b": 1.57, "along c": 1.59}, "birefringence_at_long_wavelengths": 0.029, "birefringence_at_589_nm": 0.034, "abbe_number": 43, "onset_of_direct_absorption_at_1_per_μm_eV": 4.65, "onset_above_band_gap_eV": 1.36, "onset_of_direct_absorption_at_10_per_μm_eV": 6.01, "direct_absorption_at_589_nm_per_μm": 0, "efficiency_of_an_ideal_solar_cell_0.5_μm_thick_by_direct_absorption_percent": 0.0}, "structure": {"cell": {"a": 3.62, "b": 5.447, "c": 7.548}, "sites": [["Na", "2q", 0, 0, 0.2374], ["Ca", "1f", 0.5, 0.5, 0], ["Mo", "1h", 0.5, 0.5, 0.5], ["F", "2m", 0, 0.2529, 0], ["F", "2n", 0, 0.2901, 0.5], ["F", "4v", 0.5, 0.2759, 0.2852]], "relaxed_in": "r²SCAN+U (U = 2.7 eV on Mo)", "starting_structure": "a calculated one from the Alexandria database"}, "ground_state": {"method": "r²SCAN+U", "program": "dft", "energy_above_hull_meV_per_atom": 40, "magnetic_order": "ferromagnetic", "kind_of_order_is_decided_in_this_method": false}, "notes_on_the_results": {"notes": ["Every transition is moved up by 0.25 eV, which makes the least direct gap 3.29 eV, as in HSE06. That is also its band gap.", "The transition across r²SCAN+U's least direct gap, at the zone-boundary point k = (0.5, 0.5, 0), is forbidden or nearly so: its Kane energy 2|p|²/m is under 0.01 eV. No transition at that point up to 3.0 eV higher has a mean Kane energy of 1 eV.", "Direct absorption that is under 1 per μm, but can still matter in a thick piece, begins at the least direct gap of 3.29 eV.", "Some polarisation reaches 1 per μm at 4.36 eV, and at 5.69 eV all of them do, a spread of 1.33 eV. By axis, it is first reached at 4.58 eV along a, 5.69 eV along b and 4.36 eV along c. In between, the strongest absorption falls back to 1.2 per μm, at 4.60 eV.", "Up to 10 eV, the mean ε₂, smoothed by 0.1 eV, has peaks of 2.6 at 8.7 eV and 2.5 at 9.5 eV.", "The remaining notes are on the crystal's structure and ground state.", "The magnetic order is undecided, since the lowest states are too close to rank with confidence.", "The gap depends on the order: in r²SCAN+U and on the same k-points, another state, with opposed spins and no net moment, has a gap that is 0.08 eV wider.", "A U works against bonds between atoms of Mo or W, and favours moments in their place. In this crystal, atoms of Mo or W have moments, and their polyhedra share edges or faces. Not all such neighbours really bond. But if these do, their moments, their couplings and the gap may be false, and a form with shorter bonds may be more stable."]}, "run_times": {"this_property": ["HSE06 single point, 2 runs (12 atoms, 32 k-points, spin-polarised): 14 to 23 s each on 16 vCPUs (Intel Xeon).", "PBEsol+U single point, 2 runs (12 atoms, 16 k-points, spin-polarised): 9 s each on 4 vCPUs (Intel Xeon).", "PBEsol+U search for the lowest filling of the orbitals (12 atoms, 16 k-points, spin-polarised, light settings): 19 s on 4 vCPUs (Intel Xeon).", "r²SCAN+U single point with independent-particle optics (12 atoms, 256 k-points, 94 bands, k·p interpolation between the k-points, spin-polarised): 2.0 min on 4 vCPUs (Intel Xeon).", "r²SCAN+U single point with independent-particle optics (12 atoms, 256 k-points, 1 k-point for the optics, 29 empty bands, spin-polarised): 86 s on 4 vCPUs (Intel Xeon).", "Together these used 26 vCPU-minutes."]}}